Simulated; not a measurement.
{"formula": "BiCuO2", "space_group": "C2/m", "property": "electronic permittivity and Born charges", "method": {"name": "HSE06 perturbation theory, with the ions held, on the structure from r²SCAN", "program": "dft", "known_error": "In our tests of HSE06 on 19 crystals without moments, the electronic permittivity was typically 2% from the measured one, and at worst 35% too low."}, "notes": ["The indices and the reflectance, at normal incidence, hold well below the gap and above the vibrations, and the polarisability is by Clausius and Mossotti's relation. A single permittivity is a mean over directions, and the single index and the reflectance follow from the mean electronic permittivity. The principal indices are listed lowest first, and the birefringence is their spread.", "Tensors have x along a and y in the plane of a and b, and a Born tensor is that of the atom at its site's listed position, with a row for each direction of the field. An element's sites are numbered in the structure's order.", "The structure's stability wasn't tested in HSE06.", "The values leave out spin–orbit coupling.", "The remaining notes are on the crystal's structure and ground state.", "r²SCAN binds monovalent Cu in oxides too weakly against divalent Cu and the metal, by about 0.1 eV for each Cu atom in our test against measurement. So it makes Cu₂O unstable against CuO and Cu, though the real one is stable.", "r²SCAN puts Cu's and Ag's filled d levels too high, so such a compound's gap is typically 0.8 to 1.5 eV too narrow, and can close.", "With spin–orbit coupling a gap in r²SCAN is usually too narrow, so it needn't be nearer the real one than the gap without."], "caution": "Some of these results are doubtful; see the notes after them.", "structure": {"cell": {"a": 11.408, "b": 3.594, "c": 6.799, "beta": 99.35}, "sites": [["Bi", "4i", 0.2442, 0, 0.7363], ["Cu", "2a", 0, 0, 0], ["Cu", "2d", 0, 0.5, 0.5], ["O", "4i", 0.1515, 0, 0.1294], ["O", "4i", 0.3415, 0, 0.4897]], "relaxed_in": "r²SCAN", "starting_structure": "a calculated one from the Alexandria database"}, "values": {"electronic_permittivity": 5.09, "refractive_index": 2.26, "principal_refractive_indices": [2.137, 2.249, 2.379], "birefringence": 0.242, "reflectance_below_the_gap": 0.149, "electronic_polarisability_Å3_per_formula_unit": 9.48, "electronic_permittivity_tensor": [[4.57, 0, 0.02], [0, 5.66, 0], [0.02, 0, 5.06]], "born_charges_e": [{"site": "Bi", "mean": 4.21, "tensor": [[2.58, 0, -0.04], [0, 5.56, 0], [-0.12, 0, 4.49]]}, {"site": "Cu1", "mean": 0.42, "tensor": [[1.08, 0, 0.76], [0, -0.3, 0], [0.89, 0, 0.47]]}, {"site": "Cu2", "mean": 0.46, "tensor": [[1.39, 0, -0.12], [0, 0.05, 0], [-0.13, 0, -0.07]]}, {"site": "O1", "mean": -2.34, "tensor": [[-1.82, 0, -0.46], [0, -3.1, 0], [-0.75, 0, -2.09]]}, {"site": "O2", "mean": -2.31, "tensor": [[-2.0, 0, 0.18], [0, -2.33, 0], [0.49, 0, -2.61]]}]}, "ground_state": {"method": "r²SCAN", "program": "dft", "energy_above_hull_meV_per_atom": 100, "magnetic_order": "none"}, "notes_on_the_results": {"notes": ["Where the gap without exact exchange is narrow or closed, as it is here, HSE06's electronic permittivity can be far off. In our test on PbS, as HSE06 relaxed it, it was 24% too low.", "The remaining notes are on the crystal's structure and ground state.", "Another structure of this formula, one from the Materials Project in space group P2_1/m, lies 51 meV per atom below the crystal."]}, "run_times": {"this_property": ["HSE06 single point (8 atoms, 36 k-points): 9 s on 16 vCPUs (AMD EPYC).", "HSE06 DFPT permittivity and Born charges with their ground state (8 atoms, 36 k-points, further k-points of its own for the field's response): 46 s on 16 vCPUs (AMD EPYC).", "Together these used 15 vCPU-minutes."]}}